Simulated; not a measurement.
{"formula": "Mg4Ag2ZnGa2", "space_group": "P-1", "property": "electric field gradients and quadrupole couplings", "method": {"name": "r²SCAN", "program": "dft", "known_error": "In our tests on 74 crystals, 83 quadrupole couplings of various elements lay typically 10% from the measured ones, and within 25% four times in five, though small ones can be far off."}, "notes": ["The gradients are for atoms at rest. Vzz is the tensor's principal value of largest size. A coupling is the size of eQVzz/h, for the isotope's tabulated quadrupole moment Q (Stone, IAEA, INDC(NDS)-0833, 2021). A site's number counts its element's sites in the structure's order."], "caution": "Some of these results are doubtful; see the notes after them.", "structure": {"cell": {"a": 4.957, "b": 5.029, "c": 7.083, "alpha": 78.82, "beta": 74.71, "gamma": 81.95}, "sites": [["Mg", "2i", 0.1652, 0.5974, 0.7632], ["Mg", "2i", 0.2614, 0.7426, 0.3043], ["Ag", "2i", 0.4028, 0.2466, 0.089], ["Zn", "1a", 0, 0, 0], ["Ga", "2i", 0.3034, 0.1916, 0.503]], "relaxed_in": "r²SCAN", "starting_structure": "a calculated one from the Alexandria database"}, "values": {"sites": {"Mg1": {"Vzz_1e21_V_per_m2": 0.95, "asymmetry": 0.51, "isotope": "25Mg", "quadrupole_coupling_size_MHz": 4.58, "highest_NQR_line_MHz": 1.31}, "Mg2": {"Vzz_1e21_V_per_m2": 0.28, "asymmetry": 0.41, "isotope": "25Mg", "quadrupole_coupling_size_MHz": 1.35, "highest_NQR_line_MHz": 0.394}, "Ag": {"Vzz_1e21_V_per_m2": -4.73, "asymmetry": 0.95}, "Zn": {"Vzz_1e21_V_per_m2": -6.06, "asymmetry": 0.8, "isotope": "67Zn", "quadrupole_coupling_size_MHz": 17.9, "highest_NQR_line_MHz": 4.89}, "Ga": {"Vzz_1e21_V_per_m2": -6.03, "asymmetry": 0.22, "Vzz_axis": "at 23° to its shortest bond (to Ga)", "isotope": "69Ga", "quadrupole_coupling_size_MHz": 24.9, "highest_NQR_line_MHz": 12.6}}}, "ground_state": {"method": "r²SCAN", "program": "dft", "energy_above_hull_meV_per_atom": 81, "magnetic_order": "none"}, "notes_on_the_results": {"notes": ["By Löwdin's projections, Ga's p orbital along the axis of Vzz holds 1.09 electrons, and the two across it 1.05 each on average. These counts move charge from anions to cations, so they compare only between sites with like neighbours, and to about 0.03 electron. In our tests an imbalance of under 0.2 electron followed the gradient poorly.", "At Mg1, Mg2, Ag and Zn, a coarser mesh of k-points may change the gradient by up to a quarter, or by 0.04 × 10²¹ V/m² where it is small.", "Where the asymmetry is near 1, Vzz's sign and axis say little."]}, "run_times": {"this_property": ["r²SCAN single point with electric field gradients, 2 runs (9 atoms): 32 s (2,688 k-points) and 36 s (1,352 k-points) on 16 vCPUs.", "r²SCAN single point (9 atoms, 600 k-points): 33 s on 16 vCPUs (Intel Xeon).", "Together these used 27 vCPU-minutes."]}}